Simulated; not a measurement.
{"film": "amorphous In–Sn–Zn oxide (In:Sn:Zn = 4:1:1)", "defect": "one added H", "series": "Added H atoms in amorphous In–Sn–Zn oxide (In:Sn:Zn = 4:1:1), from site to site", "method": "Plane-wave PAW DFT in our DFT code, at the one k-point (¼, ¼, ¼) and at the film's own fixed lattice. r²SCAN found the structures, with the middle of a smooth cutoff at 330 eV in the searches and then at 540 eV. HSE06, DD-PBE0 and HISS are single points at those structures, at 510 eV. DD-PBE0 has 1/ε∞ = 0.248 of exact exchange, by the film's calculated ε∞, and HISS is a double range-separated hybrid. An even number of electrons was relaxed without spin, and then tested for a lower magnetic state in r²SCAN, but in the hybrids only at saddles with a narrow gap. \"HSE06, relaxed\" is no single point, but has each structure converged again in HSE06. At each charge DFT relaxed starting structures about the site, and for a full shell that stayed there a learned potential proposed more. The lowest form at the site was taken, which needn't be the lowest in the cell. Where hops were searched, it then settled, step by step, into any lower minimum that it reaches with its electrons kept, either over less than 0.2 eV or, if that minimum is no hop away, by a way no higher than its lowest hop. Values are for the settled form unless they say otherwise. H was searched throughout one sphere, of radius 3.5 Å about an O, so its forms lie at different places. At +1 it's a hydroxyl. At −1 it was searched as H⁻ on metal, and separately as a hydroxyl beside two electrons that metals trap within 4.2 Å of the H, and a level takes the lower of those in each method unless it says otherwise. That second search mostly began by drawing two metals together as the O between them made way, or by making room for a lone pair on any Sn, Sb or Ge. It had no learned potential, hops or settling, so how fast its form arises is unknown, and charge 0 wasn't started from it. A hop moves an O or H by over 1.5 Å to another site, or changes what an H is bonded to. It keeps any trapped electrons at every minimum and saddle on its way, and in r²SCAN has a barrier back of at least 0.15 eV. Its barrier is r²SCAN's highest saddle over the start, with no zero-point energy or correction for images. Where it has several, those within 0.1 eV of that one were tested too, and some lower ones, as where its prefactor is large. Its rate adds the waiting time over any of them that lengthens the wait by a quarter or more in some method. An untested one may still be the slowest. A rate is along that one way, and counts no time in any minimum but the start. A hop's end may fall further. A single hop may be undone, so these aren't the activation energies of diffusion. Climbing-image nudged elastic bands (NEBs) ran towards the likeliest neighbouring minima. A saddle was sought at each hump, and any that converged was relaxed down both sides, until saddles, or NEBs with no hump, joined the two ends, or a few rounds had run. The lowest hops found are given, with each sort of end in turn. Rates are from harmonic transition-state theory with quantum modes and no thermal expansion, times Skodje and Truhlar's tunnelling factor for a parabolic barrier. A prefactor is one saddle's rate divided by exp(−barrier/kT), so it includes the zero-point energy, which the barrier leaves out. Every method's rate has r²SCAN's prefactor, in which any other mode within 15 cm⁻¹ of zero counts as 15. The modes are the whole cell's, at the lower cutoff. Structures and charges are r²SCAN's. A metal counts as bonded to O and to H within 2.65 and 2.45 Å for In, 2.6 and 2.35 Å for Sn and 2.5 and 2.25 Å for Zn. A bond to O is broken or made if it passes that by 0.15 Å on both sides. Coordinates are in Å from the O, the vacant site, the H or the middle of two H.", "film's_making": "The film is modelled by 6 cubic and periodic cells of 150 atoms, with no surface and no hydrogen of their own. They're fully oxidised (In at +3, Sn at +4, Zn at +2), so no cation dopes them, and they have no carriers. A learned potential cooled each from a melt, at 30 K/ps from 1,900 to 700 K, at no pressure. Its cations began mixed at random, and cells so small can't show whether they would separate. r²SCAN relaxed the cells to zero pressure, though a cube keeps a shear stress, mostly of 1 to 2 GPa, and aged them: it put a vacancy (neutral, and +2) or a proton at each O, or a hydride beside each metal atom, relaxed, undid that and relaxed again, and kept forms that were over 0.04 eV lower with no O–O or metal–metal bond. A wider search can still find lower ones. A sputtered or ALD film isn't made so, and its structure may differ.", "known_errors": "A random sample of defects was repeated, across some tens of amorphous oxides of In or Sn with various other cations. At the same structures, 55 r²SCAN barriers differed in VASP by 0.04 eV (root mean square; 5% of their mean). Against the RPA at the same structures, 227 barriers differed by 14% of their mean in r²SCAN, 8% in HSE06, 7% in DD-PBE0 and 18% in HISS (root mean squares). On average r²SCAN's were 7% lower, and HISS's 7% higher. The following tests are of the same methods in amorphous In–Ga–Zn oxides, and not in this film. At 34 sites r²SCAN's search was repeated with twice the effort and another seed. Of their 50 lowest barriers, 37 stayed within 0.05 eV. The rest moved by a median of 24%, and three several-fold, mostly as the defect began in another form. At the full cutoff and with opposite finite differences, 12 hops' r²SCAN prefactors moved by 0.08 of a decade (root mean square; 20%), but the harmonic approximation itself wasn't tested. Converged again in cells eight times as large, in r²SCAN at the lower cutoff, 61 barriers moved by 0.10 eV (root mean square; 12% of their mean), and most where the defect rearranges the film widely. Nine more had saddles whose filled level lay over r²SCAN's conduction edge or within 0.3 eV of it, and at least four of those ionised. Even with their electrons kept at the defect, the nine fell by 25% on average (17% in HSE06 at those structures), and two by over 75%. ", "lab_check": "Nothing that this method gives for defects in this film has been checked against measurements. Against six measured amorphous oxides with Sn or Mg, HSE06's gaps were on average 31% too narrow, and HISS's and DD-PBE0's 12 and 15% off (root mean squares). What follows is of the same method in oxides of In, Ga and Zn alone. We found no measurement of single hops in a film, or of H⁻'s, so only H⁺'s long-range diffusion was tested. For H⁺ in crystalline In₂O₃, HSE06's diffusivity at 450 °C was 6 times the measured one, within our bar of 30 times, but its activation energy was 44% (0.21 eV) too high, which misses our bar of 25%. In amorphous InGaZnO₄, HSE06's diffusivity (a geometric mean of eight cells) was off from four measured ones by a factor of 12 (from the logarithms' root mean square), within the bar of 30, being about 12 times too low at 100 °C and 19 times too high at 400. Its activation energy was 54% (0.44 eV) over the slope through those four, which misses the bar of 25%, and the other methods' were 46 to 68% over. The search was widened after the first comparison, in which HSE06 had a factor of 14 and 61%. The four are from one study, by way of a later paper's figure, of films rich in H whose ratio we took to be 1:1:1, and don't lie on one line: deuterium's slope up to 200 °C is 0.89 eV, and H's from 300 °C is 1.29. In crystalline ZnO, where we set no bar as measured slopes disagree, HSE06's diffusivity at 300 °C was about 85 times two measured ones, which traps may lower. Models of films' anneals and transistors' drift that were built on like calculations have missed their tests against measurements.", "cell": {"atoms": "In40 Sn10 Zn10 O90", "side_Å": 12.47, "film's_density_g/cm³": 6.72}, "site": "cell 2, site 140, an O that was chosen at random, apart from its cell's others", "charges": [{"charge": "+1", "start": {"hydrogen_is": "a hydroxyl", "hydrogen": [{"nearest_O_Å": 0.992, "next_O_Å": 1.7, "between_those_O_Å": 2.67, "nearest_O's_metals": "Zn at 2.00 Å (5 O), Zn at 2.23 Å (5 O), Sn at 2.24 Å (7 O)", "Bader_charge_e": 0.61}]}, "search": "18 relaxations at neighbouring places, 37 NEBs and 31 saddles", "hops": [{"hop": "the proton moves to another O", "saddles_on_the_way": 2, "H_moves_Å": [1.94], "film's_change": {"furthest_move": "O by 1.19 Å", "move_over_0.5_Å": "3 O, 1 In and 1 Zn", "bonds_broken": "2 In–O, 1 Sn–O and 1 Zn–O", "bonds_made": "4 In–O"}, "saddle": {"its_unstable_mode_moves_most": "H", "hydrogen": [{"nearest_O_Å": 1.133, "next_O_Å": 1.35, "between_those_O_Å": 2.46, "nearest_O's_metals": "Zn at 2.03 Å (5 O), Zn at 2.08 Å (5 O), Sn at 2.32 Å (6 O)", "Bader_charge_e": 0.6}], "atoms_within_3.5_Å_of_the_moving_H_xyz": "H 0.00 0.00 0.00; O 0.40 0.96 -0.45; O -0.71 -0.92 0.68; Zn -1.66 1.15 -0.33; Zn 1.35 1.16 1.34; O 1.51 -1.91 -0.61; O -1.78 -0.54 -1.73; Sn 0.07 -1.71 -1.91; In 0.68 -2.31 1.50; O -2.35 1.29 1.51; O 1.59 -0.47 2.59; O 0.61 -0.09 -3.11; Sn 0.91 1.78 -2.56; In -2.31 -0.98 2.09", "imaginary_wavenumber_cm⁻¹": 695}, "end": {"hydrogen_is": "a hydroxyl", "hydrogen": [{"nearest_O_Å": 0.974, "next_O_Å": 1.85, "between_those_O_Å": 2.82, "nearest_O's_metals": "In at 2.15 Å (6 O), In at 2.15 Å (7 O)", "Bader_charge_e": 0.57}]}, "end_over_the_start_eV": {"r²SCAN": 0.2, "HSE06": 0.2, "DD-PBE0": 0.2, "HISS": 0.18}, "barrier_eV": {"r²SCAN": 0.73, "HSE06": 0.74, "DD-PBE0": 0.74, "HISS": 0.79, "HSE06, relaxed": 0.75}, "barrier's_range_across_methods": {"eV": 0.05, "percent_of_their_mean": 7}, "zero-point_change_eV": -0.13, "rates": {"100 °C": {"prefactor_THz": 390.0, "log10_of_the_rate_per_second": {"r²SCAN": 4.7, "HSE06": 4.6, "DD-PBE0": 4.5, "HISS": 4.0, "HSE06, relaxed": 4.5}, "range_in_decades": 0.7, "H's_rate_over_D's": 3.7}, "250 °C": {"prefactor_THz": 140.0, "log10_of_the_rate_per_second": {"r²SCAN": 7.1, "HSE06": 7.0, "DD-PBE0": 7.0, "HISS": 6.6, "HSE06, relaxed": 6.9}, "range_in_decades": 0.5, "H's_rate_over_D's": 2.6}, "400 °C": {"prefactor_THz": 80.0, "log10_of_the_rate_per_second": {"r²SCAN": 8.4, "HSE06": 8.4, "DD-PBE0": 8.3, "HISS": 8.0, "HSE06, relaxed": 8.3}, "range_in_decades": 0.4, "H's_rate_over_D's": 2.1}}, "notes": ["At the end, relaxing in HSE06 led to another structure, with a move of 0.6 Å, so that has no value."]}, {"hop": "the proton moves to another O", "saddles_on_the_way": 3, "H_moves_Å": [3.06], "film's_change": {"furthest_move": "O by 1.14 Å", "move_over_0.5_Å": "3 O, 1 Zn and 1 In", "bonds_broken": "2 In–O, 1 Sn–O and 2 Zn–O", "bonds_made": "4 In–O and 1 Zn–O"}, "saddle": {"its_unstable_mode_moves_most": "H", "hydrogen": [{"nearest_O_Å": 1.186, "next_O_Å": 1.28, "between_those_O_Å": 2.46, "nearest_O's_metals": "Zn at 1.97 Å (4 O), Sn at 2.11 Å (6 O), In at 2.13 Å (5 O)", "Bader_charge_e": 0.61}], "atoms_within_3.5_Å_of_the_moving_H_xyz": "H 0.00 0.00 0.00; O 0.17 0.96 0.67; O -0.15 -0.94 -0.86; Zn -0.77 1.87 -0.81; Zn 0.93 -2.05 0.41; O 0.57 1.35 -2.07; Zn -2.03 -1.45 -0.46; O 2.39 -0.72 0.79; In 2.18 1.46 0.16; O -2.43 0.87 -1.07; O -0.42 -0.51 2.90; Sn 0.24 -0.45 -2.95; Sn 0.21 1.43 2.73; O -3.09 -1.04 1.12", "imaginary_wavenumber_cm⁻¹": 905}, "end": {"hydrogen_is": "a hydroxyl", "hydrogen": [{"nearest_O_Å": 0.973, "next_O_Å": 2.05, "between_those_O_Å": 2.84, "nearest_O's_metals": "Zn at 2.00 Å (4 O), Sn at 2.12 Å (6 O), In at 2.17 Å (5 O)", "Bader_charge_e": 0.6}]}, "end_over_the_start_eV": {"r²SCAN": 0.74, "HSE06": 0.85, "DD-PBE0": 0.85, "HISS": 0.96, "HSE06, relaxed": 0.85}, "barrier_eV": {"r²SCAN": 0.92, "HSE06": 1.02, "DD-PBE0": 1.02, "HISS": 1.17, "HSE06, relaxed": 1.03}, "barrier's_range_across_methods": {"eV": 0.26, "percent_of_their_mean": 25}, "zero-point_change_eV": -0.16, "other_saddles_that_slow_it": [{"over_r²SCAN's_highest_eV": {"r²SCAN": -0.08, "HSE06": -0.22, "DD-PBE0": -0.23, "HISS": -0.44}, "imaginary_wavenumber_cm⁻¹": 369, "zero-point_change_eV": -0.02, "prefactor_THz": {"100 °C": 29.0, "250 °C": 31.0, "400 °C": 33.0}}], "rates": {"100 °C": {"prefactor_THz": 4800.0, "log10_of_the_rate_per_second": {"r²SCAN": 2.1, "HSE06": 1.9, "DD-PBE0": 1.8, "HISS": -0.1, "HSE06, relaxed": 1.8}, "range_in_decades": 2.2, "H's_rate_over_D's": 1.4}, "250 °C": {"prefactor_THz": 1700.0, "log10_of_the_rate_per_second": {"r²SCAN": 5.4, "HSE06": 5.3, "DD-PBE0": 5.3, "HISS": 3.9, "HSE06, relaxed": 5.2}, "range_in_decades": 1.4, "H's_rate_over_D's": 1.4}, "400 °C": {"prefactor_THz": 960.0, "log10_of_the_rate_per_second": {"r²SCAN": 7.2, "HSE06": 7.2, "DD-PBE0": 7.1, "HISS": 6.2, "HSE06, relaxed": 7.1}, "range_in_decades": 1.0, "H's_rate_over_D's": 1.4}}, "notes": ["Its rates, and H's over D's (in r²SCAN), count the other saddle given too, while the barrier and the prefactor beside them are those of r²SCAN's highest alone. A height over it is from single points at both saddles, as the search left them, with spin tested only at a narrow gap. Relaxed HSE06 takes HSE06's."]}, {"hop": "the proton moves to another O", "saddles_on_the_way": 3, "H_moves_Å": [4.29], "film's_change": {"furthest_move": "O by 1.34 Å", "move_over_0.5_Å": "3 O and 1 In", "bonds_broken": "2 In–O, 1 Sn–O and 1 Zn–O", "bonds_made": "3 In–O"}, "saddle": {"its_unstable_mode_moves_most": "H", "hydrogen": [{"nearest_O_Å": 1.199, "next_O_Å": 1.27, "between_those_O_Å": 2.46, "nearest_O's_metals": "Zn at 2.00 Å (4 O), Zn at 2.14 Å (5 O), Sn at 2.16 Å (6 O)", "Bader_charge_e": 0.6}], "atoms_within_3.5_Å_of_the_moving_H_xyz": "H 0.00 0.00 0.00; O 0.76 -0.93 -0.01; O -0.83 0.95 -0.14; Zn -0.92 -1.85 0.57; Zn 0.84 2.00 0.34; Sn 1.53 -0.49 -1.99; O 1.94 1.29 -1.07; O 1.62 1.00 1.82; O -1.75 -0.84 2.02; Zn 1.85 -1.12 1.82; Sn -1.76 1.14 -1.97; O -0.35 -0.14 -2.91; O -1.16 -3.00 -1.15; O -2.77 -0.63 -1.96", "imaginary_wavenumber_cm⁻¹": 916}, "end": {"hydrogen_is": "a hydroxyl", "hydrogen": [{"nearest_O_Å": 1.016, "next_O_Å": 1.56, "between_those_O_Å": 2.57, "nearest_O's_metals": "Zn at 1.99 Å (4 O), Sn at 2.15 Å (6 O), In at 2.29 Å (6 O)", "Bader_charge_e": 0.63}]}, "end_over_the_start_eV": {"r²SCAN": 0.24, "HSE06": 0.19, "DD-PBE0": 0.19, "HISS": 0.12, "HSE06, relaxed": 0.2}, "barrier_eV": {"r²SCAN": 0.93, "HSE06": 0.96, "DD-PBE0": 0.97, "HISS": 1.02, "HSE06, relaxed": 0.97}, "barrier's_range_across_methods": {"eV": 0.09, "percent_of_their_mean": 9}, "zero-point_change_eV": -0.13, "other_saddles_that_slow_it": [{"over_r²SCAN's_highest_eV": {"r²SCAN": -0.1, "HSE06": -0.17, "DD-PBE0": -0.17, "HISS": -0.29}, "imaginary_wavenumber_cm⁻¹": 369, "zero-point_change_eV": -0.02, "prefactor_THz": {"100 °C": 29.0, "250 °C": 31.0, "400 °C": 33.0}}], "rates": {"100 °C": {"prefactor_THz": 960.0, "log10_of_the_rate_per_second": {"r²SCAN": 1.9, "HSE06": 1.9, "DD-PBE0": 1.8, "HISS": 1.2, "HSE06, relaxed": 1.9}, "range_in_decades": 0.8, "H's_rate_over_D's": 2.4}, "250 °C": {"prefactor_THz": 300.0, "log10_of_the_rate_per_second": {"r²SCAN": 5.1, "HSE06": 5.1, "DD-PBE0": 5.1, "HISS": 4.6, "HSE06, relaxed": 5.1}, "range_in_decades": 0.5, "H's_rate_over_D's": 2.0}, "400 °C": {"prefactor_THz": 170.0, "log10_of_the_rate_per_second": {"r²SCAN": 6.9, "HSE06": 6.9, "DD-PBE0": 6.9, "HISS": 6.6, "HSE06, relaxed": 6.9}, "range_in_decades": 0.4, "H's_rate_over_D's": 1.8}}, "notes": ["Its rates, and H's over D's (in r²SCAN), count the other saddle given too, while the barrier and the prefactor beside them are those of r²SCAN's highest alone. A height over it is from single points at both saddles, as the search left them, with spin tested only at a narrow gap. Relaxed HSE06 takes HSE06's."]}]}, {"charge": "−1", "start": {"hydrogen_is": "H on metal", "hydrogen": [{"nearest_O_Å": 2.497, "its_metals": "Zn at 1.72 Å (3 O), In at 1.93 Å (6 O)", "Bader_charge_e": -0.45}]}, "search": "22 relaxations at neighbouring places, 12 NEBs and 19 saddles", "ionising": "It can give electrons to the conduction band, as it becomes a hydroxyl. In r²SCAN the lowest such way found has its top 0.74 eV over the start. That is only an upper bound, and has no rate, since the band lies well over its true edge at this k-point.", "hops": [{"hop": "H moves among the metals", "saddles_on_the_way": 1, "H_moves_Å": [2.38], "film's_change": {"furthest_move": "O by 1.04 Å", "move_over_0.5_Å": "1 O and 1 Zn", "bonds_broken": "2 In–O", "bonds_made": "2 In–O and 1 Zn–O"}, "saddle": {"its_unstable_mode_moves_most": "H", "hydrogen": [{"nearest_O_Å": 2.432, "its_metals": "Zn at 1.79 Å (4 O), In at 2.21 Å (6 O)", "Bader_charge_e": -0.47}], "atoms_within_3.5_Å_of_the_moving_H_xyz": "H 0.00 0.00 0.00; Zn -1.25 0.40 1.22; In 1.93 0.83 0.67; O 0.37 0.65 2.31; O -2.53 0.66 -0.26; O 2.00 -1.23 1.19; In 0.67 -2.56 -0.03; O 2.23 0.57 -1.42; O -0.04 1.21 -2.53; O -1.53 -2.41 -0.20; Sn -1.99 1.28 -2.14; O 1.23 -2.23 -2.01; In 1.22 -0.39 -3.01; O 1.63 2.97 -0.02; In 0.70 -1.50 2.99; O -1.62 -1.07 2.88", "imaginary_wavenumber_cm⁻¹": 149}, "end": {"hydrogen_is": "H on metal", "hydrogen": [{"nearest_O_Å": 2.414, "its_metals": "In at 1.92 Å (4 O), In at 1.97 Å (6 O)", "Bader_charge_e": -0.44}]}, "end_over_the_start_eV": {"r²SCAN": 0.09, "HSE06": 0.11, "DD-PBE0": 0.1, "HISS": 0.21, "HSE06, relaxed": 0.11}, "barrier_eV": {"r²SCAN": 0.6, "HSE06": 0.59, "DD-PBE0": 0.59, "HISS": 0.67, "HSE06, relaxed": 0.59}, "barrier's_range_across_methods": {"eV": 0.08, "percent_of_their_mean": 13}, "zero-point_change_eV": -0.06, "rates": {"100 °C": {"prefactor_THz": 73.0, "log10_of_the_rate_per_second": {"HSE06": 5.9, "DD-PBE0": 5.9, "HISS": 4.8, "HSE06, relaxed": 5.9}, "range_in_decades": 1.1, "H's_rate_over_D's": 1.4}, "250 °C": {"prefactor_THz": 56.0, "log10_of_the_rate_per_second": {"HSE06": 8.0, "DD-PBE0": 8.0, "HISS": 7.3, "HSE06, relaxed": 8.1}, "range_in_decades": 0.8, "H's_rate_over_D's": 1.3}, "400 °C": {"prefactor_THz": 49.0, "log10_of_the_rate_per_second": {"HSE06": 9.3, "DD-PBE0": 9.3, "HISS": 8.7, "HSE06, relaxed": 9.3}, "range_in_decades": 0.6, "H's_rate_over_D's": 1.2}}, "notes": ["At the saddle, in r²SCAN, the highest filled level lies over the conduction edge or within 0.3 eV of it, so in a larger cell the band may take its electrons."]}, {"hop": "H moves among the metals", "saddles_on_the_way": 1, "H_moves_Å": [3.44], "film's_change": {"furthest_move": "Zn by 0.77 Å", "move_over_0.5_Å": "1 Zn", "bonds_made": "1 In–O and 1 Zn–O"}, "saddle": {"its_unstable_mode_moves_most": "H", "hydrogen": [{"nearest_O_Å": 2.267, "its_metals": "Zn at 1.55 Å (3 O), In at 2.11 Å (6 O)", "Bader_charge_e": -0.35}], "atoms_within_3.5_Å_of_the_moving_H_xyz": "H 0.00 0.00 0.00; Zn 0.16 1.53 0.15; In -0.64 -1.89 0.67; O 0.41 -0.51 2.17; O 0.19 -1.78 -1.47; O -0.95 1.67 -1.57; O -2.44 -0.92 -0.14; Zn -2.55 0.92 -0.87; O 2.02 2.08 0.49; O 1.56 -2.44 0.70; In 2.35 -1.89 -1.19; Sn -1.20 -1.46 -2.79; O -0.88 2.07 2.54; In 2.52 -1.14 1.98", "imaginary_wavenumber_cm⁻¹": 139}, "end": {"hydrogen_is": "H on metal", "hydrogen": [{"nearest_O_Å": 2.381, "its_metals": "Zn at 1.58 Å (3 O), Zn at 1.86 Å (4 O)", "Bader_charge_e": -0.4}]}, "end_over_the_start_eV": {"r²SCAN": 0.51, "HSE06": 0.54, "DD-PBE0": 0.55, "HISS": 0.6, "HSE06, relaxed": 0.53}, "barrier_eV": {"r²SCAN": 0.79, "HSE06": 0.8, "DD-PBE0": 0.81, "HISS": 0.83, "HSE06, relaxed": 0.8}, "barrier's_range_across_methods": {"eV": 0.04, "percent_of_their_mean": 5}, "zero-point_change_eV": -0.01, "rates": {"100 °C": {"prefactor_THz": 1.7, "log10_of_the_rate_per_second": {"HSE06": 1.4, "DD-PBE0": 1.3, "HISS": 1.0, "HSE06, relaxed": 1.4}, "range_in_decades": 0.4, "H's_rate_over_D's": 1.1}, "250 °C": {"prefactor_THz": 1.8, "log10_of_the_rate_per_second": {"HSE06": 4.5, "DD-PBE0": 4.5, "HISS": 4.3, "HSE06, relaxed": 4.6}, "range_in_decades": 0.3, "H's_rate_over_D's": 1.1}, "400 °C": {"prefactor_THz": 1.9, "log10_of_the_rate_per_second": {"HSE06": 6.3, "DD-PBE0": 6.2, "HISS": 6.1, "HSE06, relaxed": 6.3}, "range_in_decades": 0.2, "H's_rate_over_D's": 1.1}}, "notes": ["At the saddle, in r²SCAN, the highest filled level lies over the conduction edge or within 0.3 eV of it, so in a larger cell the band may take its electrons.", "At the end, in r²SCAN, the highest filled level lies over the conduction edge or within 0.3 eV of it, so in a larger cell the band may take its electrons."]}]}], "note_on_the_runs": "A run of rough relaxations has up to four, with the time of all and the steps of the longest.", "run_times": ["rough r²SCAN relaxations of a search, in our DFT code, 11 runs (151 atoms): 288 to 856 s each on 4 vCPUs (AMD EPYC, AMD EPYC 9755, Intel Xeon).", "rough r²SCAN bands, with their saddles and descents, in our DFT code, 49 runs (151 atoms): 248 to 6,929 s each on 4 vCPUs (AMD EPYC, AMD EPYC 9755, Intel Xeon).", "r²SCAN saddle search and single point, in our DFT code, 6 runs (151 atoms): 216 to 744 s each on 8 vCPUs (AMD EPYC, AMD EPYC 9755, Intel Xeon).", "single points in HSE06, DD-PBE0, HISS, with the search for lower states, in our DFT code, 10 runs (151 atoms): 36 to 97 s each on one H100.", "HSE06 saddle search and single point, in our DFT code, 5 runs (151 atoms): 26 to 29 s each on one H100.", "r²SCAN relaxation and single point, in our DFT code, 5 runs (151 atoms): 163 to 342 s each on 8 vCPUs (AMD EPYC 9755, Intel Xeon).", "HSE06 relaxation and single point, in our DFT code, 5 runs (151 atoms): 22 to 30 s each on one H100.", "the whole cell's rough r²SCAN force constants, by finite differences, in our DFT code, 8 runs (151 atoms): 142 to 203 s each on one H100.", "single points in r²SCAN, HSE06, DD-PBE0, HISS, with the search for lower states, in our DFT code, 3 runs (151 atoms): 45 to 78 s each on one H100."]}